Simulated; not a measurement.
{"formula": "K5AuAs2", "space_group": "P6_3/mmc", "property": "orbital make-up of the electronic states", "method": {"name": "r²SCAN+rVV10, with Löwdin's projections of the states", "program": "our DFT code", "known_error": "In our tests on 61 crystals, our DFT code and VASP agreed within 0.05 eV on a centre and 1 point on a share nine times in ten, but another choice of orbitals often changes a share by 10 to 60% of itself, and typically moves a centre by 0.1 eV, or by 0.3 for an early metal's d and 0.7 for a metal's p."}, "notes": ["Our DFT code projects the states on free atoms' orbitals, made orthogonal by Löwdin's method, and our own script averages over energy, so counts and shares are approximate.", "A shell's centre is the mean energy of the middle 80% of its filled states, over all its element's atoms, and its marks are the means around their 10% and 90% points. Its count includes its share of the bonds, so a formally empty shell has one too.", "Energies are from the valence-band top, and states are counted down to −12 eV, or −17 for K 3p, As 4s and As 4p. A shell may have gaps between its marks, so its centre is a mean and needn't be a level. Weight in a distant band can pull a mark far out, and the centre too.", "The shares of the highest filled and the lowest empty state are means over any states that are degenerate with them. Those within 0.3 eV can differ, since a flatter band nearby can outweigh that state.", "These states are calculated without spin–orbit coupling, which would split Au 5d."], "caution": "Some of these results are doubtful; see the notes after them.", "structure": {"cell": {"a": 5.676, "c": 19.194}, "sites": [["K", "2c", "1/3", "2/3", 0.25], ["K", "4e", 0, 0, 0.1484], ["K", "4f", "1/3", "2/3", 0.0494], ["Au", "2d", "1/3", "2/3", 0.75], ["As", "4f", "1/3", "2/3", 0.6207]], "relaxed_in": "r²SCAN+rVV10", "starting_structure": "a measured one from the Crystallography Open Database"}, "values": {"filled_shells": {"K 3p": {"electrons_per_atom": 6.0, "centre_eV": -14.93, "lower_mark_eV": -15.3, "upper_mark_eV": -14.7}, "Au 5d": {"electrons_per_atom": 9.7, "centre_eV": -3.96, "lower_mark_eV": -4.3, "upper_mark_eV": -3.3}, "As 4s": {"electrons_per_atom": 1.8, "centre_eV": -9.51, "lower_mark_eV": -9.9, "upper_mark_eV": -7.3}, "As 4p": {"electrons_per_atom": 4.6, "centre_eV": -1.02, "lower_mark_eV": -3.4, "upper_mark_eV": -0.1}}, "shares_within_0.3_eV_of_the_valence_band_top_percent": {"As 4p": 83, "Au 5d": 8, "the rest": 9}, "shares_within_0.3_eV_of_the_conduction_band_bottom_percent": {"As 4s": 19, "As 4p": 9, "Au 5d": 4, "the rest": 67}, "shares_of_the_highest_filled_state_percent": {"As 4p": 87, "Au 5d": 8, "the rest": 5}, "shares_of_the_lowest_empty_state_percent": {"As 4s": 22, "Au 5d": 5, "As 4p": 2, "the rest": 71}}, "ground_state": {"method": "r²SCAN+rVV10", "program": "our DFT code", "energy_above_hull_meV_per_atom": 0, "magnetic_order": "none"}, "notes_on_the_results": {"notes": ["The highest energy at which K 3p holds most of the states is −14.66 eV, and the next band begins 4.65 eV above that.", "The rest of the states lies in shells that aren't named, such as most elements' outer s, or in no orbital, as between the atoms. At the conduction-band bottom it is so large that the named shells are a poor description. Most metals' empty p shells aren't projected on, so their neighbours' counts and shares take in part of that weight.", "The remaining notes are on the crystal's structure and ground state.", "At its size, the gap in r²SCAN+rVV10 is typically 20 to 40% too narrow, by our tests, and can be under half the real one."]}, "run_times": {"this_property": ["Our DFT code, r²SCAN+rVV10 single point with density of states (16 atoms, 108 k-points, 363-point k-mesh for the density of states): 27 s on 16 vCPUs (AMD EPYC)."]}}